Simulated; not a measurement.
{"material": "amorphous SiO₂/largely crystalline HfO₂ with an oxide layer of 50% Ag and 50% Y, at 10.9×10¹⁴ cations/cm²", "family": "thinner and thicker dipole layers between amorphous silica and largely crystalline hafnia", "design": {"dopant": "Ag", "codopant": "Y", "share": 50, "cations": 12}, "added_cations_1e14_per_cm2": {"Ag": 5.44, "Y": 5.44}, "method": "Learned potentials made this structure. NEP89 quenched the two films, and PET-MAD relaxed them, and then, with every mass set to 25 u, melted the middle of the stack at 5000 K, held it at 3200 K for 4.5 ps, cooled it to 1400 K in 9 ps and then to 100 K, and relaxed it. r²SCAN at 500 eV (PAW, Γ point, dipole correction) then relaxed it for up to 12 steps, towards 0.12 eV/Å. Atoms tagged 0 stayed where the potentials put them, and those tagged 2 moved as one body. The undoped stacks' and crystalline oxides' values were calculated beforehand in the DFT code, with the same PAW files. A threshold shift is the vacuum step of a blank, which is the same stack with a layer of HfO₂, less this stack's. The blank's layer has as many cations as this one. What HSE06 adds to the blank is taken from a blank with eight. No cell was tested for whether bonds still join the silica to the hafnia.", "check_against_measurements": "At this dose the method failed its check. With La, Al and Y, mean shifts from the blank were 0.37 V off, where predicting no shift gives 0.29, though the three came out in the measured order. From the stack with no layer, which wasn't the check's zero, they were 0.20 V off. The measured values were interpolated or scaled from other doses, and the other elements and quantities are unchecked at this one. No measured shift was compared for Ag. Measured with Y alone, in other stacks: −0.14 V for 0.1 nm of its oxide, and −0.22 V for 0.7 nm (Zheng et al., IEEE Transactions on Electron Devices, 2022).", "limits": "There is no silicon channel, gate metal or fixed charge, and the layer was put at the interface by hand. The potentials have no explicit long-range electrostatics. PET-MAD's energies favour large dipoles more than r²SCAN's do, so it probably exaggerates differences between layers. The slab's free faces can set its gap. The melt's height is fixed by an assumed volume for each oxide, which the added thickness mostly repeats.", "note": "This is one small glass. Its step scatters from glass to glass by 0.6 to 1.2 V, depending on the layer, so only the mean of many is a prediction. A state's shares are as the DFT code divides it among the atoms, and another division would give other shares.", "zero_of_the_shifts": "The blank only adds HfO₂ to HfO₂, which should shift nothing, yet its vacuum step lies 0.41 ± 0.05 V from that of the stack with no layer, for an unknown cause. So the zero of these shifts is unsure by about that much, and those from the blank were mostly more negative than the measured ones.", "threshold_shift_of_all_cells_V": {"mean": -1.019, "standard_error": 0.088, "cells": 117, "mean_from_the_stack_with_no_layer": -0.579}, "r2SCAN": {"vacuum_step_hafnia_less_silica_eV": -1.216, "slab_gap_eV": 1.874, "highest_filled_state_shares": {"Si": 0.02, "O": 0.38, "Hf": 0.0, "Ag": 0.58, "Y": 0.01}, "lowest_empty_state_shares": {"Si": 0.02, "O": 0.38, "Hf": 0.02, "Ag": 0.56, "Y": 0.02}, "threshold_shift_V": -0.697, "largest_force_left_eV_per_angstrom": 2.266, "dopants": {"Ag": {"effective_coordination_number": 2.91, "oxygen_bond_angstrom": 2.229, "share_of_its_oxygens_on_Si": 0.79, "share_of_its_oxygens_on_Hf": 0.14}, "Y": {"effective_coordination_number": 5.43, "oxygen_bond_angstrom": 2.289, "share_of_its_oxygens_on_Si": 0.48, "share_of_its_oxygens_on_Hf": 0.48}}, "Si_O_Si_bridges": 41, "oxygens_on_one_Si": 14, "O_O_bonds": 0}, "structure_from_the_learned_potentials": {"cell_angstrom": [10.5, 10.5, 30.0], "elements": "Si O Si O O O O O O Si O O O O Si Si O Si O Si O O O O Si O Si Si O O Si O O Si Si Si O O O Si O Si O O O Si Si Si Si O O O O O O O O O O O Si Si O O Si O O Si O O O O O O O Hf Hf O O Hf O O O Hf O O Hf O Hf O O Hf O Hf O O Hf Hf O O Hf O O Hf O O O O Hf Hf Hf O O O O O Hf O Hf O O O O O O O O Hf Hf O O O Hf Hf Hf O O O O O O Hf Hf O O Ag Ag Ag O O Y Y O O Ag O Ag O O Ag Y O O O Y O Y Y", "tags": "000101000011010100011110011110011111011001010010000110010001110111100011112121111121212121212111112212112121222211122122222112111221221212221222111111111111111111111111", "positions_angstrom": [[9.522, 5.212, 6.446], [1.116, 10.161, 7.656], [8.882, 2.516, 6.439], [1.233, 10.029, 11.631], [2.77, 6.05, 5.613], [9.467, 1.326, 13.521], [8.828, 3.955, 5.662], [6.67, 3.954, 9.012], [2.35, 8.626, 5.731], [1.227, 9.735, 6.067], [9.589, 8.636, 12.43], [6.066, 6.171, 15.553], [7.623, 1.512, 6.172], [4.652, 8.023, 10.288], [9.323, 7.994, 6.386], [3.29, 4.413, 9.193], [2.025, 3.406, 5.351], [4.542, 7.228, 8.896], [2.175, 1.933, 7.402], [6.291, 3.209, 12.308], [8.802, 1.288, 10.753], [0.698, 1.846, 9.478], [2.295, 1.971, 11.546], [5.944, 7.46, 8.078], [6.15, 8.318, 6.698], [3.823, 10.431, 12.12], [1.16, 6.548, 13.961], [9.861, 7.935, 9.492], [2.759, 0.306, 9.603], [8.635, 5.38, 7.813], [1.447, 2.0, 5.944], [7.558, 9.629, 10.929], [6.071, 2.307, 10.943], [7.954, 8.911, 12.405], [9.192, 2.126, 12.1], [1.211, 2.823, 10.673], [1.71, 0.561, 5.224], [4.18, 3.092, 9.421], [1.533, 5.921, 17.324], [3.375, 7.465, 6.182], [9.518, 6.581, 5.603], [0.0, 1.097, 14.944], [7.717, 8.217, 6.278], [4.172, 5.727, 9.569], [3.365, 7.484, 7.807], [2.111, 4.739, 6.327], [0.636, 8.55, 11.847], [8.258, 4.146, 8.789], [6.875, 0.624, 7.338], [3.033, 4.495, 7.623], [9.944, 7.774, 7.892], [7.376, 9.76, 13.66], [0.013, 3.03, 11.763], [5.924, 9.937, 6.79], [8.842, 2.826, 8.037], [9.842, 9.567, 9.732], [4.935, 7.755, 5.726], [0.576, 4.932, 6.826], [10.242, 9.147, 5.697], [0.661, 7.626, 10.478], [8.523, 10.443, 9.844], [5.736, 2.722, 9.405], [5.98, 1.523, 8.33], [8.662, 7.134, 10.144], [2.579, 0.358, 11.252], [8.887, 4.337, 10.231], [7.256, 7.425, 12.516], [1.67, 0.915, 8.554], [10.326, 1.927, 6.067], [8.086, 10.448, 8.183], [1.937, 4.172, 10.105], [1.591, 7.756, 12.902], [4.94, 0.922, 21.12], [9.276, 0.689, 16.004], [1.431, 4.641, 24.772], [1.402, 10.379, 19.095], [8.436, 6.086, 23.242], [1.822, 9.116, 20.46], [8.507, 5.126, 17.475], [6.626, 7.51, 20.494], [5.204, 3.25, 20.222], [1.395, 1.398, 20.861], [6.68, 2.251, 22.766], [9.943, 2.155, 20.545], [1.425, 2.198, 24.709], [10.194, 6.542, 19.019], [3.18, 3.494, 24.348], [10.493, 3.973, 19.725], [6.681, 3.5, 24.352], [4.674, 8.405, 16.95], [4.934, 9.892, 24.768], [3.372, 2.108, 20.534], [10.178, 7.493, 22.751], [3.136, 7.703, 20.736], [10.003, 0.741, 18.976], [4.925, 6.251, 21.128], [0.048, 7.47, 17.167], [6.625, 4.813, 16.803], [6.684, 10.22, 22.955], [8.437, 9.898, 24.766], [8.328, 10.214, 17.795], [3.184, 4.964, 22.956], [1.689, 6.228, 21.086], [4.667, 5.016, 19.492], [10.181, 10.22, 22.945], [8.23, 6.34, 21.07], [3.179, 2.243, 22.761], [4.689, 4.786, 17.478], [4.934, 0.835, 23.246], [10.184, 8.747, 24.334], [1.432, 0.832, 23.234], [10.173, 2.247, 22.755], [2.834, 3.895, 19.699], [3.291, 6.534, 19.038], [8.442, 0.966, 21.178], [8.432, 2.205, 24.718], [4.934, 6.083, 23.245], [0.108, 5.62, 13.149], [3.186, 8.746, 24.339], [6.694, 7.499, 22.76], [3.188, 7.492, 22.756], [3.186, 10.216, 22.948], [4.928, 4.644, 24.776], [6.859, 0.958, 18.837], [3.217, 0.795, 18.929], [1.434, 7.45, 24.704], [1.134, 9.017, 17.698], [1.419, 5.388, 19.289], [8.715, 5.198, 19.499], [8.444, 7.455, 24.717], [6.683, 4.971, 22.963], [2.587, 5.82, 14.461], [8.432, 0.839, 23.24], [1.433, 6.078, 23.238], [6.716, 1.9, 20.565], [4.927, 2.201, 24.722], [8.147, 3.332, 20.182], [4.939, 7.451, 24.715], [8.434, 4.649, 24.773], [10.183, 4.965, 22.952], [4.66, 8.022, 13.94], [6.689, 8.748, 24.344], [10.18, 3.495, 24.344], [1.435, 9.892, 24.759], [0.531, 2.562, 15.389], [2.944, 9.307, 14.361], [4.269, 4.287, 14.196], [9.872, 3.881, 16.483], [5.581, 2.44, 13.557], [6.586, 5.851, 19.097], [7.339, 1.294, 14.891], [8.836, 5.776, 11.769], [6.728, 10.318, 16.499], [0.49, 7.26, 15.239], [3.403, 1.503, 13.893], [7.281, 8.888, 19.184], [5.364, 10.23, 10.495], [7.946, 3.102, 12.579], [4.86, 8.643, 20.216], [1.5, 3.696, 13.83], [5.204, 9.912, 18.47], [5.907, 4.78, 12.219], [8.82, 8.471, 17.006], [1.25, 0.174, 14.641], [5.114, 6.963, 12.175], [6.908, 3.119, 15.954], [6.265, 8.361, 15.326], [3.561, 6.554, 16.585]]}, "structure_after_r2SCAN": {"cell_angstrom": [10.5, 10.5, 30.0], "elements": "Si O Si O O O O O O Si O O O O Si Si O Si O Si O O O O Si O Si Si O O Si O O Si Si Si O O O Si O Si O O O Si Si Si Si O O O O O O O O O O O Si Si O O Si O O Si O O O O O O O Hf Hf O O Hf O O O Hf O O Hf O Hf O O Hf O Hf O O Hf Hf O O Hf O O Hf O O O O Hf Hf Hf O O O O O Hf O Hf O O O O O O O O Hf Hf O O O Hf Hf Hf O O O O O O Hf Hf O O Ag Ag Ag O O Y Y O O Ag O Ag O O Ag Y O O O Y O Y Y", "tags": "000101000011010100011110011110011111011001010010000110010001110111100011112121111121212121212111112212112121222211122122222112111221221212221222111111111111111111111111", "positions_angstrom": [[9.522, 5.212, 6.446], [1.116, 10.161, 7.656], [8.882, 2.516, 6.439], [1.254, 10.132, 11.491], [2.77, 6.05, 5.613], [9.867, 1.157, 13.217], [8.828, 3.955, 5.662], [6.67, 3.954, 9.012], [2.35, 8.626, 5.731], [1.227, 9.735, 6.067], [9.694, 8.638, 12.25], [7.769, 6.243, 14.762], [7.623, 1.512, 6.172], [4.589, 7.999, 10.294], [9.323, 7.994, 6.386], [3.342, 4.411, 9.175], [2.025, 3.406, 5.351], [4.542, 7.228, 8.896], [2.175, 1.933, 7.402], [6.449, 3.057, 12.312], [8.889, 1.289, 10.606], [0.748, 1.87, 9.477], [2.392, 1.999, 11.502], [5.944, 7.46, 8.078], [6.15, 8.318, 6.698], [3.874, 10.41, 12.057], [1.534, 6.39, 13.272], [9.896, 7.926, 9.465], [2.832, 0.334, 9.543], [8.635, 5.38, 7.813], [1.447, 2.0, 5.944], [7.584, 9.621, 10.708], [6.12, 2.236, 10.929], [8.05, 8.888, 12.114], [9.385, 2.069, 11.926], [1.313, 2.862, 10.646], [1.71, 0.561, 5.224], [4.211, 3.084, 9.432], [2.276, 5.377, 16.747], [3.375, 7.465, 6.182], [9.518, 6.581, 5.603], [0.494, 0.954, 14.496], [7.717, 8.217, 6.278], [4.242, 5.706, 9.552], [3.365, 7.484, 7.807], [2.111, 4.739, 6.327], [0.739, 8.612, 11.63], [8.258, 4.146, 8.789], [6.875, 0.624, 7.338], [3.033, 4.495, 7.623], [9.944, 7.774, 7.892], [7.555, 9.839, 13.326], [0.083, 3.101, 11.654], [5.924, 9.937, 6.79], [8.842, 2.826, 8.037], [9.901, 9.569, 9.667], [4.935, 7.755, 5.726], [0.576, 4.932, 6.826], [10.242, 9.147, 5.697], [0.792, 7.685, 10.272], [8.595, 10.451, 9.741], [5.762, 2.708, 9.414], [5.98, 1.523, 8.33], [8.73, 7.141, 10.188], [2.652, 0.398, 11.19], [8.834, 4.334, 10.252], [7.215, 7.513, 12.361], [1.67, 0.915, 8.554], [10.326, 1.927, 6.067], [8.086, 10.448, 8.183], [1.996, 4.213, 10.073], [1.823, 7.82, 12.522], [5.857, 0.655, 20.363], [9.857, 0.75, 15.675], [2.348, 4.307, 24.05], [2.353, 9.948, 18.316], [9.354, 5.752, 22.52], [2.704, 8.83, 19.797], [9.67, 5.3, 16.792], [7.497, 7.212, 19.871], [6.101, 2.985, 19.368], [2.329, 1.072, 20.172], [7.596, 1.916, 22.044], [10.891, 1.777, 19.852], [2.342, 1.864, 23.987], [11.149, 6.258, 18.605], [4.097, 3.16, 23.626], [11.401, 3.582, 19.003], [7.598, 3.166, 23.63], [5.528, 8.217, 16.668], [5.851, 9.558, 24.046], [4.263, 1.803, 19.803], [11.095, 7.159, 22.029], [3.999, 7.403, 20.06], [10.985, 0.31, 18.297], [5.843, 5.867, 20.353], [0.709, 6.954, 16.66], [7.664, 5.038, 16.202], [7.601, 9.886, 22.233], [9.354, 9.564, 24.044], [9.166, 10.019, 17.27], [4.101, 4.63, 22.234], [2.619, 5.885, 20.454], [5.543, 4.771, 18.669], [11.098, 9.886, 22.223], [9.109, 5.996, 20.381], [4.096, 1.909, 22.038], [5.564, 5.039, 16.597], [5.852, 0.501, 22.524], [11.101, 8.413, 23.612], [2.349, 0.498, 22.512], [11.09, 1.913, 22.033], [3.778, 3.563, 18.909], [4.093, 6.254, 18.391], [9.346, 0.667, 20.458], [9.35, 1.871, 23.996], [5.852, 5.749, 22.523], [0.154, 5.729, 12.779], [4.103, 8.412, 23.616], [7.612, 7.164, 22.038], [4.105, 7.158, 22.034], [4.103, 9.882, 22.226], [5.845, 4.31, 24.054], [7.786, 0.774, 18.235], [4.081, 0.485, 18.214], [2.351, 7.116, 23.982], [2.257, 8.324, 17.095], [2.313, 5.0, 18.681], [9.661, 4.911, 18.857], [9.361, 7.12, 23.995], [7.6, 4.637, 22.241], [2.935, 5.563, 13.067], [9.349, 0.505, 22.518], [2.35, 5.744, 22.516], [7.632, 1.759, 19.912], [5.844, 1.867, 24.0], [9.103, 3.088, 19.573], [5.856, 7.117, 23.993], [9.35, 4.315, 24.051], [11.1, 4.631, 22.23], [4.796, 7.431, 14.066], [7.606, 8.414, 23.622], [11.097, 3.16, 23.622], [2.352, 9.558, 24.037], [1.278, 2.362, 14.715], [3.297, 9.074, 14.083], [5.028, 3.528, 15.091], [10.698, 3.817, 15.715], [5.827, 2.206, 13.562], [7.54, 5.528, 18.324], [7.821, 1.216, 14.636], [8.718, 5.743, 11.85], [7.46, 10.038, 16.067], [1.457, 6.869, 14.816], [3.669, 1.342, 13.902], [8.137, 8.63, 18.635], [5.38, 10.152, 10.397], [8.092, 2.815, 12.588], [5.756, 8.343, 19.732], [2.457, 3.848, 13.862], [6.134, 9.73, 18.048], [6.229, 4.644, 12.205], [9.818, 8.329, 16.506], [1.572, -0.183, 14.372], [4.998, 6.6, 12.06], [7.744, 3.219, 15.596], [6.78, 8.21, 14.79], [3.918, 6.848, 16.16]]}, "run_times": ["melt and quench of 2 cells with the learned potential PET-MAD, 64 runs (168 atoms): 2,908 to 5,626 s each on 4 vCPUs (AMD EPYC, Intel Xeon).", "r²SCAN relaxation, 120 runs (168 atoms): 112 to 866 s each on 16 vCPUs (AMD EPYC, Intel Xeon).", "HSE06 single point, 4 runs (168 atoms): 666 to 1,757 s each on 16 vCPUs (AMD EPYC, Intel Xeon)."]}